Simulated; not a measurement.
{"formula": "Y2Ge2O7", "space_group": "Fd-3m", "property": "relaxed structure and formation energy", "method": {"name": "r²SCAN", "program": "dft", "known_error": "On oxides and halides in our tests, it missed measured formation enthalpies by 0.07 eV per atom and volumes by 1% on average. Its competing phases and elements may have used any of our builds. Put on one zero, their energies agreed within 0.13 meV per atom in nine of ten, but about one magnetic run in fifty ended in another state."}, "notes": ["A learned potential took the relaxation's first steps, and DFT finished it. No distortion of lower symmetry was looked for, except any that an order of spins or orbitals brings, so the crystal may be unstable against one.", "The hull is built from a list of measured and predicted phases of these elements, in the same method. Most of those were relaxed by a learned potential and then loosely by DFT, which in a few left the potential's cell as it was.", "In our tests the cohesive energies of 22 transition metals missed by 0.4 eV per atom on average, and a compound carries its elements' errors in proportion.", "A label such as O1 counts that element's sites, in the structure's order.", "The formation energy is relative to hcp Y (ferromagnetic in r²SCAN, unlike the real metal; the moments lower that metal by about 40 meV per Y atom), diamond Ge and O₂ molecules.", "The relaxed crystal is itself among the listed phases, one from the Materials Project.", "The gap in r²SCAN is typically 20 to 30% too narrow, by our tests."], "values": {"formation_energy_eV_per_atom": -2.854, "energy_above_hull_meV_per_atom": 0, "cohesive_energy_eV_per_atom": 6.12, "band_gap_eV": 4.1, "gap_is_direct": false, "least_direct_gap_eV": 4.29, "density_g_per_cm3": 5.93, "volume_Å3_per_atom": 11.08, "magnetic_order": "none", "dimensions_of_bonding": 3, "is_polar": false, "nearest_neighbours_Å": {"Ge–O": 1.91, "Y–O": 2.15}, "neighbours": {"Y": "8 O (2 at 2.15 and 6 at 2.46 Å, the nearest two 180° apart)", "Ge": "6 O at 1.91 Å [GeO₆ octahedron, angles 85 to 95°]", "O1": "4 Y at 2.15 Å", "O2": "2 Ge at 1.91 Å (133° apart) and 2 Y at 2.46 Å"}, "shortest_distances_of_other_pairs_Å": {"Y–Y": 3.51, "Y–Ge": 3.51, "Ge–Ge": 3.51}, "lowest_mixture_of_other_formulas": [{"formula": "Y2GeO5", "space_group": "C2/c", "share_of_atoms": 0.727, "formation_energy_eV_per_atom": -3.176, "structure_is_from": "the Materials Project"}, {"formula": "GeO2", "space_group": "P4_2/mnm", "share_of_atoms": 0.273, "formation_energy_eV_per_atom": -1.818, "structure_is_from": "the Materials Project"}], "energy_above_that_mixture_meV_per_atom": -48}, "measured": ["Measured on Y2Ge2O7 (P41212): volume 13.02 Å³/atom (diffraction).", "Measured on Y2Ge2O7 (P43212): volume 13.01 Å³/atom (295 K, diffraction)."], "structure": {"origin_choice": 2, "cell": {"a": 9.915}, "sites": [["Y", "16c", 0, 0, 0], ["Ge", "16d", 0.5, 0.5, 0.5], ["O", "8a", 0.125, 0.125, 0.125], ["O", "48f", 0.4236, 0.125, 0.125]], "relaxed_in": "r²SCAN", "before_relaxation": {"source": "a calculated one from the Materials Project", "space_group": "Fd-3m", "origin_choice": 2, "cell": {"a": 9.92}, "sites": [["Y", "16c", 0, 0, 0], ["Ge", "16d", 0.5, 0.5, 0.5], ["O", "8a", 0.125, 0.125, 0.125], ["O", "48f", 0.4234, 0.125, 0.125]]}}, "notes_on_the_results": {"notes": ["Through its 8 O, Y shares edges with 6 Y and 6 Ge. Through its 6 O, Ge shares edges with 6 Y, and corners with 6 Ge (Ge–O–Ge 133°).", "Another structure of this formula, a measured one (COD 2016209) in space group P4_32_12, lies 8 meV per atom above the crystal.", "No moments survive from a start with parallel spins.", "The band gap is indirect, from a point near k = (0.67, 0.67, 0) to Γ. The least direct gap lies at Γ. Here k is in the reciprocal axes of the conventional cell."]}, "run_times": {"relaxation_and_ground_state": ["The learned potential PET-MAD, first guess at the structure, which DFT may not use (22 atoms): 13 s on 4 vCPUs (AMD EPYC).", "r²SCAN single point, 2 runs (22 atoms): 7 s (6×6×6 k-mesh) and 12 s (4×4×4 k-mesh, spin-polarised) on 4 vCPUs.", "r²SCAN relaxation (22 atoms, 4×4×4 k-mesh, 4 steps): 7 s on 4 vCPUs (AMD EPYC 9R45).", "r²SCAN single point with band energies, 2 runs (22 atoms, 4×4×4 k-mesh): 7 s (bands at 21 k-points) and 8 s (bands at 9 k-points) on 4 vCPUs (AMD EPYC 9R45).", "Together these used 3.6 vCPU-minutes."]}}